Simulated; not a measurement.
{"formula": "Nb2BSb", "space_group": "P6_3/mmc", "property": "Mössbauer parameters", "of": {"nucleus": "121Sb"}, "method": {"name": "r²SCAN", "program": "dft", "known_error": "In our tests its isomer shifts missed 16 measured ones by 0.5 mm/s on average, and its quadrupole couplings missed 83 measured ones of various elements, three of them Sb's, by 10% in the median."}, "notes": ["The parameters are for atoms at rest. Velocities are for the γ ray of 37.13 keV. The coupling is eQVzz, for the ground level's tabulated quadrupole moment Q of −543 mb (Stone, IAEA, INDC(NDS)-0833, 2021).", "The isomer shift is against InSb, from the density at the nucleus by a straight line that is fitted to the measured shifts of 16 sites. In our tests that line put InSb itself at +0.47 mm/s, and not at zero. How well it ranks similar crystals hasn't been tested.", "Spin–orbit coupling is left out, which can move the gradients at and beside Sb. In our tests it moved some heavy elements' by next to nothing, and Bi's in Bi₂Se₃ by over half."], "structure": {"cell": {"a": 3.439, "c": 12.894}, "sites": [["Nb", "4f", "1/3", "2/3", 0.5903], ["B", "2a", 0, 0, 0], ["Sb", "2c", "1/3", "2/3", 0.25]], "relaxed_in": "r²SCAN", "starting_structure": "a calculated one from the Open Quantum Materials Database"}, "values": {"sites": {"Sb": {"isomer_shift_mm_per_s": 0.92, "quadrupole_coupling_mm_per_s": 6.8, "Vzz_1e21_V_per_m2": -15.5, "asymmetry": 0, "Vzz_axis": "along c"}}}, "ground_state": {"method": "r²SCAN", "program": "dft", "energy_above_hull_meV_per_atom": 75, "magnetic_order": "none"}, "notes_on_the_results": {"notes": ["By Löwdin's projections, Sb's valence shell holds 1.50 s and 3.44 p electrons, of which the p orbital along the axis of Vzz holds 1.24 electrons, and the two across it 1.10 each on average. These counts move charge from anions to cations, so they compare only between sites with like neighbours, and to about 0.03 electron. In our tests an imbalance of under 0.2 electron followed the gradient poorly. In a few test crystals an s electron was worth about −19 mm/s of shift, and a p electron +1."]}, "run_times": {"this_property": ["r²SCAN single point with electric field gradients (8 atoms, 4,032 k-points): 9 s on 16 vCPUs (AMD EPYC).", "r²SCAN single point with electric field gradients (8 atoms, 1,805 k-points): 14 s on 4 vCPUs (AMD EPYC).", "r²SCAN single point (8 atoms, 784 k-points): 10 s on 4 vCPUs (AMD EPYC).", "Together these used 4.0 vCPU-minutes."]}}